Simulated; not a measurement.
{"material": "amorphous Ge₃₀As₂₁Se₄₉", "family": "selector and phase-change alloys", "design": {"base": "Se", "second": "Ge", "second_percent": 30, "third": "As", "third_percent": 21, "fourth": null, "fourth_percent": 0}, "nominal_atomic_percent": {"As": 21.0, "Ge": 30.0, "Se": 49.0}, "method": "One cell of this glass, which learned potentials quenched from the melt and DFT then relaxed. One cell's values scatter about the glass's. The melts were cooled under a load, which was chosen to bring six trial glasses near their measured densities. So fast a quench leaves more disorder than a real glass has, and the composition may really crystallise or unmix. VASP then calculated the cells in r²SCAN+rVV10 at one k-point, without spin. A cell counts as relaxed if no force is over 0.15 eV/Å. A learned potential proposes how the ions follow a strain or a field, and directions in which it slides are pinned. That can leave one cell's modulus a fifth too high. The moduli are Voigt's averages, an upper bound. Neighbours are counted within 0.4 Å of the sum of their covalent radii but not across four-membered rings, and their means are over the atoms. The mean bond length averages each kind of bond's median. The formation energy is from the elements' crystals and molecules, whose runs had their own cutoff and k-meshes, with no correction. The electrons' responses are plain r²SCAN's. The spectrum is of independent electrons on a finer mesh, with the empty bands raised by HSE06's shift. Tauc's line is fitted where α is 100,000 to 400,000 per cm. The index is at 1550 nm, from that spectrum alone. The index leaves out the defects' absorption, below the Tauc gap or under 0.25 eV in r²SCAN. A nearly gapless cell's index can be a fifth from the others'.", "check_against_measurements": {"summary": "Against measurements on chalcogenide films and glasses, this method's mean error, and its root-mean-square error in a change, were: density 3% low and 4% (32 cases, and 1 with no value); Young's modulus 14% low and 20% (32 cases); index 7% high and 11% (18 cases); dielectric constant κ 4% high and 24% (8 cases, and 2 with no value); Tauc gap 22% low and 29% (27 cases). Over amorphous materials of all sorts, they were 1% high and 2% for 50 bond lengths, and 1% high and 13% for 53 coordination numbers. Between like materials the Tauc gap did no better than predicting no change. There were too few cases to judge dielectric constant κ. No formation energy or thermal conductivity was compared.", "properties": {"density": {"bar": "met", "least_change_taken_as_resolved": "10%"}, "Young's modulus": {"bar": "missed, with an error in a change of 20%, against a bar of 13% and 44% for predicting no change", "least_change_taken_as_resolved": "22%"}, "refractive index": {"bar": "missed, with an error in a change of 11%, against a bar of 3.5% and 22% for predicting no change", "least_change_taken_as_resolved": "13%"}, "mean bond length": {"bar": "missed, with an error in a change of 2.7% among films, against a bar of 2% and 22% for predicting no change", "least_change_taken_as_resolved": "4%"}, "mean coordination number": {"bar": "missed, with an error in a change of 13% (15% among films), against a bar of 10% and 69% for predicting no change", "least_change_taken_as_resolved": "17%"}}, "failed": {"Tauc gap, between like materials": "an error in a change of 29%, against a bar of 9% and 24% for predicting no change"}}, "atoms_in_the_cell": {"As": 20, "Ge": 29, "Se": 47}, "density_g_per_cm3": 4.643, "youngs_modulus_gpa": 27.831, "mean_coordination": 2.812, "mean_bond_length_angstrom": 2.436, "formation_energy_ev_per_atom": -0.094, "static_dielectric_constant": 14.399, "refractive_index": 3.255, "tauc_gap_ev": 0.919, "bulk_modulus_gpa": 18.659, "shear_modulus_gpa": 11.12, "electronic_dielectric_constant": 9.901, "hse06_gap_between_levels_at_gamma_ev": 0.951, "failures": [], "structure_from_the_learned_potential": {"cubic_cell_side_angstrom": 13.832, "positions_angstrom": {"As": [[5.141, 5.49, 4.596], [9.7, 6.916, 0.119], [7.291, 7.678, 9.375], [5.732, 7.733, 5.53], [5.236, 8.689, 3.351], [3.919, 1.245, 6.222], [2.512, 10.235, 3.011], [5.251, 9.085, 9.558], [8.505, 9.063, 10.988], [9.138, 10.452, 9.029], [4.789, 8.25, 11.878], [3.902, 11.949, 4.19], [0.663, 11.14, 1.594], [6.588, 4.314, 6.18], [1.493, 9.567, 5.154], [12.6, 0.753, 0.904], [8.173, 4.435, 9.757], [3.404, 10.719, 6.269], [1.2, 11.778, 6.222], [6.143, 11.034, 3.684]], "Ge": [[6.559, 3.023, 13.135], [13.111, 5.217, 6.711], [3.054, 4.608, 5.75], [0.983, 13.568, 1.476], [8.886, 0.478, 0.327], [2.027, 13.679, 11.843], [13.565, 2.336, 3.488], [12.331, 0.643, 12.248], [6.651, 12.836, 7.549], [12.921, 6.089, 4.187], [1.7, 7.953, 9.307], [12.509, 2.162, 10.071], [10.718, 9.239, 5.134], [11.248, 2.149, 6.491], [0.139, 5.775, 1.199], [12.829, 8.187, 10.907], [1.895, 3.745, 3.678], [3.457, 4.447, 0.517], [11.426, 8.496, 1.123], [8.954, 2.058, 3.547], [2.827, 10.781, 12.94], [6.242, 6.739, 1.631], [8.586, 4.162, 4.811], [8.097, 7.701, 4.834], [12.352, 10.334, 8.249], [10.42, 7.578, 11.6], [11.457, 12.39, 1.313], [6.235, 1.926, 5.696], [12.328, 4.684, 9.453]], "Se": [[11.152, 11.385, 10.0], [6.568, 0.679, 13.751], [13.731, 12.587, 11.771], [12.68, 11.688, 3.189], [13.597, 7.888, 0.218], [10.976, 1.007, 8.567], [10.301, 5.172, 10.914], [6.799, 1.07, 3.541], [5.178, 10.096, 13.335], [10.02, 13.717, 12.133], [0.813, 10.939, 8.458], [3.956, 7.337, 8.596], [9.697, 7.692, 6.607], [1.427, 6.241, 3.203], [8.996, 9.531, 3.527], [3.878, 3.158, 2.449], [7.142, 11.085, 5.956], [1.15, 4.084, 13.77], [6.656, 5.886, 10.846], [3.925, 6.75, 0.758], [10.624, 0.746, 4.671], [1.574, 6.189, 6.745], [0.034, 5.892, 10.846], [3.611, 3.2, 7.601], [7.771, 2.538, 11.104], [4.379, 3.534, 12.372], [7.712, 8.206, 0.256], [13.568, 2.754, 6.09], [8.867, 5.995, 3.354], [7.448, 12.064, 9.67], [4.36, 13.443, 7.918], [11.385, 11.209, 6.243], [2.083, 1.944, 10.732], [11.253, 10.52, 13.639], [2.868, 0.348, 0.187], [12.487, 8.462, 3.626], [11.991, 4.988, 2.206], [9.186, 12.675, 2.01], [7.212, 4.463, 1.104], [10.187, 4.275, 6.571], [7.747, 1.088, 7.307], [2.387, 8.492, 11.763], [9.728, 2.481, 1.303], [0.61, 1.26, 9.052], [3.428, 12.081, 10.917], [12.134, 8.014, 8.458], [1.421, 0.519, 3.683]]}}, "structure_relaxed_by_dft": {"cubic_cell_side_angstrom": 13.78, "positions_angstrom": {"As": [[5.102, 5.549, 4.532], [9.689, 6.842, 0.04], [7.296, 7.503, 9.351], [5.669, 7.756, 5.551], [5.18, 8.654, 3.341], [3.801, 1.325, 6.229], [2.468, 10.205, 2.935], [5.118, 8.711, 9.424], [8.48, 9.037, 10.86], [9.093, 10.403, 8.896], [4.775, 8.161, 11.856], [3.852, 11.997, 4.041], [0.733, 11.082, 1.382], [6.534, 4.341, 6.145], [1.341, 9.724, 5.089], [12.446, 0.705, 0.918], [8.236, 4.358, 9.869], [3.29, 10.848, 6.165], [1.109, 11.97, 6.136], [6.102, 11.018, 3.628]], "Ge": [[6.551, 2.97, 13.216], [12.839, 5.273, 6.648], [3.025, 4.729, 5.768], [0.902, 13.512, 1.449], [8.824, 0.381, 0.338], [2.06, 13.707, 11.824], [13.521, 2.356, 3.507], [12.254, 0.556, 12.215], [6.509, 12.81, 7.522], [12.727, 5.998, 4.024], [1.81, 7.588, 9.017], [12.534, 2.132, 10.064], [10.726, 9.234, 5.088], [11.209, 2.099, 6.482], [0.147, 5.748, 1.089], [12.886, 8.273, 10.813], [1.872, 3.796, 3.733], [3.452, 4.413, 0.538], [11.408, 8.411, 1.045], [8.894, 2.045, 3.528], [2.887, 10.739, 13.006], [6.213, 6.749, 1.641], [8.544, 4.154, 4.786], [8.065, 7.704, 4.912], [12.383, 10.417, 8.151], [10.468, 7.609, 11.488], [11.368, 12.281, 1.376], [6.155, 1.95, 5.704], [12.444, 4.634, 9.355]], "Se": [[11.101, 11.31, 9.943], [6.498, 0.594, 13.737], [13.76, 12.527, 11.691], [12.698, 11.576, 3.154], [13.585, 7.876, 0.11], [10.936, 0.987, 8.555], [10.483, 5.182, 10.85], [6.726, 1.066, 3.557], [5.205, 9.993, 13.406], [9.966, 13.464, 12.119], [0.85, 11.087, 8.371], [4.035, 6.556, 9.173], [9.765, 7.693, 6.623], [1.37, 6.22, 3.135], [8.923, 9.528, 3.575], [3.878, 3.172, 2.513], [6.974, 11.045, 5.955], [1.176, 4.035, 13.661], [6.889, 5.841, 11.073], [3.894, 6.723, 0.774], [10.6, 0.741, 4.614], [1.432, 6.305, 6.634], [0.269, 5.988, 10.619], [3.577, 3.318, 7.615], [7.885, 2.482, 11.268], [4.419, 3.49, 12.353], [7.713, 8.165, 0.253], [13.496, 2.816, 6.094], [8.873, 6.038, 3.385], [7.277, 11.888, 9.596], [4.238, 13.493, 7.947], [11.338, 11.246, 6.167], [2.158, 1.951, 10.575], [11.094, 10.461, 13.6], [2.724, 0.611, 0.232], [12.427, 8.424, 3.486], [11.903, 4.922, 1.96], [9.095, 12.568, 2.059], [7.191, 4.429, 1.246], [9.996, 4.126, 6.689], [7.669, 1.086, 7.313], [2.407, 8.6, 11.74], [9.602, 2.455, 1.258], [0.64, 1.181, 8.969], [3.575, 12.119, 11.061], [12.3, 8.067, 8.321], [1.362, 0.473, 3.677]]}}, "run_times": ["melt and quench on a learned NEP in LAMMPS, and an anneal on PET-MAD-S 1.6, 6 runs (96 to 104 atoms): 1,106 to 1,246 s each on 4 vCPUs (AMD EPYC, Intel Xeon).", "r²SCAN+rVV10 relaxation in VASP, 6 runs (96 to 104 atoms): 386 to 1,347 s each on 16 vCPUs (AMD EPYC, Intel Xeon).", "r²SCAN response to a field in VASP, 4 runs (96 to 104 atoms): 1,701 to 4,171 s each on 16 vCPUs (AMD EPYC, Intel Xeon).", "r²SCAN+rVV10 force constants in VASP, 4 runs (96 to 104 atoms): 495 to 1,031 s each on 16 vCPUs (AMD EPYC, Intel Xeon).", "r²SCAN+rVV10 elastic constants in VASP, 6 runs (96 to 104 atoms): 657 to 1,148 s each on 16 vCPUs (AMD EPYC, Intel Xeon).", "HSE06 levels in VASP, 4 runs (96 to 104 atoms): 161 to 237 s each on 16 vCPUs (AMD EPYC).", "r²SCAN optical spectrum in VASP, 4 runs (96 to 104 atoms): 403 to 677 s each on 16 vCPUs (AMD EPYC, Intel Xeon)."]}